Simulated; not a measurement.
{"formula": "SrFe2AmO6", "space_group": "Pmn2_1", "property": "Bader charges", "method": {"name": "r²SCAN+U (U = 2.5 eV on Fe), with Bader's analysis of the density", "program": "our DFT code", "known_error": "In our tests on over 100 crystals, our DFT code's and VASP's mean charges of an element differed by 0.01 e in the median, and by about 0.3 e at most, in perchlorates, where our DFT code's match a calculation with all the electrons."}, "notes": ["A Bader charge is not an oxidation state: in a salt it's usually smaller, and in an alloy it also counts how the atoms share the space.", "Our own script averages the atoms' charges, and gives any maximum of the density on a bond between two like atoms of a non-metal or metalloid to those atoms.", "The values leave out spin–orbit coupling.", "The remaining notes are on the crystal's structure and ground state.", "Nearly all the compounds of Am from which the hull is built are copies of like elements' compounds, so a missing competing phase is likelier than usual.", "A partly filled 5f shell has several states in r²SCAN, and a calculation can end in one that is up to 0.1 eV per atom above the lowest, with another gap and another ranking of the magnetic orders. In our tests against measurement, r²SCAN bound trivalent americium too weakly, by about 0.8 eV for each Am atom, and tetravalent by 0.4. So it can make americium divalent where it really isn't.", "The ground state's moments on americium are the spins alone, without the orbital moments that spin–orbit coupling brings. In trivalent americium, the usual kind, the orbital moment cancels the spin, so americium may really have no moment.", "r²SCAN puts the filled 5f levels of americium too high and the empty ones too low, so the real gap may be much wider than r²SCAN's, as it was by 1.5 to 2 eV in our tests of three dioxides.", "r²SCAN+U can choose the wrong magnetic order, or give one to a crystal that really has none."], "values": {"mean_charges_e": {"Sr": 1.62, "Fe": 1.89, "Am": 2.32, "O": -1.28}, "mean_basin_volumes_Å3": {"Sr": 15.2, "Fe": 7.4, "Am": 15.9, "O": 12.0}}, "structure": {"cell": {"a": 7.745, "b": 5.577, "c": 5.476}, "sites": [["Sr", "2a", 0, 0.2284, 0], ["Fe", "4b", 0.2503, 0.7562, 0.0037], ["Am", "2a", 0, 0.7079, 0.4933], ["O", "2a", 0, 0.277, 0.4772], ["O", "2a", 0, 0.7846, 0.0884], ["O", "4b", 0.2021, 0.9258, 0.6832], ["O", "4b", 0.2473, 0.4466, 0.8102]], "relaxed_in": "r²SCAN+U (U = 2.5 eV on Fe)", "starting_structure": "a guess, made by putting other elements into another crystal's structure, with its cell estimated from like compounds, by learned potentials and a fit to DFT's volumes"}, "ground_state": {"method": "r²SCAN+U", "program": "our DFT code", "energy_above_hull_meV_per_atom": 43, "magnetic_order": "ferrimagnetic"}, "run_times": {"this_property": ["Our DFT code, r²SCAN+U single point with Bader charges (20 atoms, 168 k-points, spin-polarised): 2.3 min on 16 vCPUs (Intel Xeon)."]}}